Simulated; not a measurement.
{"formula": "CsSn4O8", "space_group": "I4/m", "property": "orbital make-up of the electronic states", "method": {"name": "r²SCAN, with Löwdin's projections of the states", "program": "our DFT code", "known_error": "In our tests on 61 crystals, our DFT code and VASP agreed within 0.05 eV on a centre and 1 point on a share nine times in ten, but another choice of orbitals often changes a share by 10 to 60% of itself, and typically moves a centre by 0.1 eV, or by 0.3 for an early metal's d and 0.7 for a metal's p."}, "notes": ["Our DFT code projects the states on free atoms' orbitals, made orthogonal by Löwdin's method, and our own script averages over energy, so counts and shares are approximate.", "A shell's centre is the mean energy of the middle 80% of its filled states, over all its element's atoms, and its marks are the means around their 10% and 90% points. Its count includes its share of the bonds, so a formally empty shell has one too.", "What a shell has below the lowest energy that is counted, as in the 2s bands of N, O and F, is left out, so its count can be short.", "Energies are from the Fermi level, and states are counted down to −12 eV, or −17 for Cs 5p and Sn 5s. A shell may have gaps between its marks, so its centre is a mean and needn't be a level. Weight in a distant band can pull a mark far out, and the centre too.", "Densities of states are of both spins, and are converged to about 5%, except beside narrow peaks and in dips. Those at the Fermi level are averaged over about 0.1 eV, so beside a steep edge they take in its tail.", "The empty d shell of Cs isn't projected on, though those of Ca, Sr and Ba are. So the other atoms' figures take in part of that weight, and can read up to about a fifth higher than they would beside one of those three.", "The rest of the states lies in shells that aren't named, such as most elements' outer s, or in no orbital, as between the atoms. Most metals' empty p shells aren't projected on, so their neighbours' counts and shares take in part of that weight.", "These states are calculated without spin–orbit coupling, which would split Cs 5p and Sn 5p."], "structure": {"cell": {"a": 10.789, "c": 3.287}, "sites": [["Cs", "2a", 0, 0, 0], ["Sn", "8h", 0.1515, 0.3372, 0], ["O", "8h", 0.0407, 0.666, 0], ["O", "8h", 0.2914, 0.6567, 0]], "relaxed_in": "r²SCAN", "starting_structure": "a calculated one, made by putting other elements into a structure from the Materials Project or the Crystallography Open Database and relaxing it with the learned potential PET-OMat"}, "values": {"filled_shells": {"Cs 5p": {"electrons_per_atom": 5.9, "centre_eV": -10.41, "lower_mark_eV": -11.6, "upper_mark_eV": -9.0}, "Sn 5s": {"electrons_per_atom": 0.8, "centre_eV": -9.45, "lower_mark_eV": -10.9, "upper_mark_eV": -2.6}, "Sn 5p": {"electrons_per_atom": 0.9, "centre_eV": -7.38, "lower_mark_eV": -8.9, "upper_mark_eV": -5.7}, "O 2p": {"electrons_per_atom": 5.0, "centre_eV": -6.13, "lower_mark_eV": -9.3, "upper_mark_eV": -4.6}}, "states_at_the_fermi_level_per_eV_per_atom": 0.093, "mean_states_per_eV_per_atom_in_ranges_from_the_fermi_level": {"−1.5 to 0 eV": 0.046, "−0.3 to 0 eV": 0.078, "0 to 0.3 eV": 0.097, "0 to 1.5 eV": 0.16}, "shares_at_the_fermi_level_percent": {"Sn 5s": 42, "O 2p": 32, "Sn 5p": 8, "the rest": 18}, "states_at_the_fermi_level_per_eV_per_atom_of_its_element": {"Sn 5s": 0.13, "Sn 5p": 0.025, "O 2p": 0.049}}, "ground_state": {"method": "r²SCAN", "program": "our DFT code", "energy_above_hull_meV_per_atom": 40, "magnetic_order": "none"}, "notes_on_the_results": {"notes": ["Within 1.5 eV of the Fermi level the density of states, per eV and atom and averaged over about 0.1 eV, is highest (0.34) at the upper end of that range. Within 1.5 eV of the Fermi level it is lowest (0.020) at the lower end of that range.", "The remaining notes are on the crystal's structure and ground state.", "The ground state's Fermi level lies about 2.3 eV above a gap of about 2.1 eV, with 1 electron between them for every 13 atoms."]}, "run_times": {"this_property": ["Our DFT code, r²SCAN single point with density of states (13 atoms, 11×11×11 k-mesh, 21×21×21 k-mesh for the density of states): 2.5 min on 16 vCPUs (Intel Xeon)."]}}